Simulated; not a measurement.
{"material": "Pd(001) on Sr-ended SrZrO₃(101) (orthorhombic perovskite structure)", "family": "metal films on oxides and halides", "design": {"metal": "Pd(001)", "substrate": "SrZrO3(101):Sr"}, "interface": "Pd(001) on Sr-ended SrZrO₃(101) (orthorhombic perovskite structure)", "metal_structure": "fcc", "model": "A clean film on a clean face, at 0 K. It is strained to a common cell with at least six of its atoms to a layer, and never to a smaller one or a multiple of that, even where the two lattices match, so it usually meets the face at many different sites. The work of adhesion is the work to part them, or twice the metal's surface energy if that is less. The contact angle follows from it by the Young–Dupré equation.", "method": "r²SCAN+rVV10 with PAW at 450 eV, in the DFT code. The learned potential PET-MAD searched for the face's reconstruction and the film's placing, and DFT relaxed the lowest that it found, with the ceramic's lower half held and the film's outer layers rigid. There is no dipole correction. Each material's crystal and surface energy, and an insulator's band edges, were calculated once beforehand, and aren't among this design's timed runs.", "check_against_measurements": {"summary": "The work of adhesion was compared with published wetting, mostly read at second hand (Harding 1970, Ogino 1973, Li 1992, Gladkikh 2015, and others). Nearly all is of liquid drops, whose works were divided by 0.78, the median ratio of the liquids' measured tensions to the calculated surface energies. On 46 pairs, changes were 0.73 J/m² off, against 0.84 for predicting none, but changes of substrate alone were no better than predicting none, and Fe, Co and Ni on silica came out about 1 J/m² too low. So the least change is supported only for a change of metal. A single contact angle, fitted to all pairs, does better, at 0.60. Pairs that reacted in the laboratory were left out, though some are allowed here, such as Ti on MgO. The angle was not scored, and the height and the barrier are unchecked. Three pairs that were found later, on Y₂O₃ and BaTiO₃, were missed by 0.4 to 0.6 J/m², and leave those figures nearly as they are. Only 16 of the listed crystals were compared, so the rest are unchecked, as are films of Sb, Bi and compounds.", "properties": {"work of adhesion": {"bar": "missed, with an error in a change of 0.73 J/m² where at most 0.45 was allowed, and 73% of signs right where 80% were needed", "least_change_taken_as_resolved": "0.8 J/m²"}}, "failed": {"a work of adhesion's change between two substrates": "an error in a change of 0.68 J/m², against a bar of 0.45 and 0.60 for predicting no change"}}, "warnings": ["This face's ending names its highest atoms, or an ionic crystal's highest cation, which needn't make up its whole outer plane."], "work_of_adhesion_J_per_m2": 1.28, "work_to_part_J_per_m2": 1.28, "work_to_part_before_sides_relax_J_per_m2": 1.59, "work_to_part_by_PET_MAD_J_per_m2": 0.98, "given_back_as_sides_relax_J_per_m2": {"film": 0.23, "ceramic": 0.08}, "contact_angle_degrees": 113, "metal_surface_energy_J_per_m2": 2.1, "ceramic_surface_energy_mean_of_both_faces_J_per_m2": 1.44, "first_layer_above_highest_ceramic_atom_angstrom": 2.31, "first_layer_to_nearest_ceramic_atom": {"Pd–Sr": {"least_angstrom": 2.75, "mean_angstrom": 3.04, "film_atoms": 9, "film_atoms_near_the_least": 7, "near_means_within_angstrom": 0.35}, "Pd–O": {"least_angstrom": 2.15, "mean_angstrom": 2.91, "film_atoms": 9, "film_atoms_near_the_least": 4, "near_means_within_angstrom": 0.35}, "Pd–Zr": {"least_angstrom": 4.16, "mean_angstrom": 4.71, "film_atoms": 9, "film_atoms_near_the_least": 4, "near_means_within_angstrom": 0.35}}, "in_the_top_angstrom_of_a_cell_of_the_bare_face": "4 O and 4 Sr", "area_angstrom2": 67.2, "film_principal_strains": [-0.0064, -0.0082], "angle_as_laid_between_film_shortest_in_plane_bond_and_face_shortest_repeat_degrees": 0.0, "k_mesh": [3, 3, 1], "electron_barrier_with_HSE06_edges_eV": 2.51, "ceramic_HSE06_gap_on_its_mesh_eV": 5.34, "barrier_range_over_the_middle_atoms_eV": 0.73, "barrier_definition": "The bulk's HSE06 conduction edge, lined up on the electrostatic potential at the slab's middle atoms, less the slab's r²SCAN+rVV10 Fermi level. The range is the span of those atoms' line-ups. That span is between single sites of a thin, relaxed slab, and isn't the mean's error. In 173 test designs the innermost atoms alone moved the mean by at most about 0.25 eV.", "bulk_HSE06_and_r2SCAN_edges_seconds_on_16_CPUs": 61, "crystals": ["SrZrO₃ is indexed in Pnma, with a = 5.824 Å, b = 8.187 Å, c = 5.776 Å, as DFT relaxed it. It started from the Crystallography Open Database's entry 1528398, which PET-MAD relaxed first."], "structure_relaxed_by_PET_MAD": {"cell_angstrom": [[0.0, -8.187, 0.0], [8.203, 0.0, 0.0], [0.0, 0.0, 25.874]], "elements": ["Sr", "Sr", "O", "O", "O", "O", "Sr", "Sr", "O", "O", "O", "O", "Zr", "Zr", "Zr", "Zr", "O", "O", "O", "O", "Sr", "Sr", "O", "O", "O", "O", "Sr", "Sr", "O", "O", "O", "O", "Zr", "Zr", "Zr", "Zr", "O", "O", "O", "O", "Pd", "Pd", "Pd", "Pd", "Pd", "Pd", "Pd", "Pd", "Pd", "Pd", "Pd", "Pd", "Pd", "Pd", "Pd", "Pd", "Pd", "Pd", "Pd", "Pd", "Pd", "Pd", "Pd", "Pd", "Pd", "Pd", "Pd", "Pd", "Pd", "Pd", "Pd", "Pd", "Pd", "Pd", "Pd", "Pd"], "positions_angstrom": [[6.24, -6.141, 11.938], [1.875, -6.14, 11.999], [4.401, -3.774, 12.026], [4.401, -0.32, 12.027], [7.982, -4.251, 12.051], [7.978, -8.034, 12.05], [2.289, -2.049, 11.865], [6.291, -2.047, 11.758], [0.323, -2.047, 10.284], [2.112, -4.43, 10.245], [2.111, -7.853, 10.248], [4.515, -6.141, 10.161], [0.07, -0.027, 10.019], [0.07, -4.067, 10.018], [4.165, -8.201, 10.024], [4.165, -4.08, 10.023], [3.784, -2.047, 9.713], [6.219, -3.798, 9.692], [6.218, -0.297, 9.691], [8.014, -6.141, 9.734], [2.035, -6.141, 8.07], [6.082, -6.141, 8.014], [0.383, -3.769, 7.916], [0.383, -0.325, 7.916], [3.889, -4.418, 7.914], [3.889, -7.863, 7.914], [6.393, -2.047, 7.815], [2.253, -2.051, 7.576], [4.343, -2.051, 6.148], [6.255, -4.208, 6.286], [6.254, -8.082, 6.282], [0.217, -6.143, 6.198], [4.196, -8.124, 5.964], [0.126, -0.016, 5.985], [0.12, -4.082, 5.985], [4.192, -4.167, 5.963], [8.1, -2.052, 5.69], [2.16, -3.95, 5.731], [2.164, -0.163, 5.724], [4.224, -6.146, 5.5], [7.601, -6.145, 14.649], [4.808, -6.147, 14.603], [10.327, -6.158, 14.789], [7.711, -3.524, 14.089], [4.793, -3.499, 14.118], [10.344, -3.452, 14.593], [7.714, -8.76, 14.089], [4.794, -8.79, 14.115], [10.346, -8.864, 14.596], [8.909, -7.576, 16.52], [6.213, -7.602, 16.413], [3.536, -7.573, 16.52], [8.912, -4.736, 16.522], [6.212, -4.691, 16.411], [3.533, -4.739, 16.521], [8.873, -2.062, 16.377], [6.246, -2.051, 16.062], [3.591, -2.063, 16.406], [7.589, -6.154, 18.428], [4.855, -6.154, 18.428], [10.323, -6.154, 18.428], [7.589, -3.425, 18.428], [4.855, -3.425, 18.428], [10.323, -3.425, 18.428], [7.589, -8.884, 18.428], [4.855, -8.884, 18.428], [10.323, -8.884, 18.428], [8.956, -7.519, 20.374], [6.222, -7.519, 20.374], [3.488, -7.519, 20.374], [8.956, -4.79, 20.374], [6.222, -4.79, 20.374], [3.488, -4.79, 20.374], [8.956, -2.061, 20.374], [6.222, -2.061, 20.374], [3.488, -2.061, 20.374]]}, "structure_relaxed_by_DFT": {"cell_angstrom": [[0.0, -8.187, 0.0], [8.203, 0.0, 0.0], [0.0, 0.0, 25.874]], "elements": ["Sr", "Sr", "O", "O", "O", "O", "Sr", "Sr", "O", "O", "O", "O", "Zr", "Zr", "Zr", "Zr", "O", "O", "O", "O", "Sr", "Sr", "O", "O", "O", "O", "Sr", "Sr", "O", "O", "O", "O", "Zr", "Zr", "Zr", "Zr", "O", "O", "O", "O", "Pd", "Pd", "Pd", "Pd", "Pd", "Pd", "Pd", "Pd", "Pd", "Pd", "Pd", "Pd", "Pd", "Pd", "Pd", "Pd", "Pd", "Pd", "Pd", "Pd", "Pd", "Pd", "Pd", "Pd", "Pd", "Pd", "Pd", "Pd", "Pd", "Pd", "Pd", "Pd", "Pd", "Pd", "Pd", "Pd"], "positions_angstrom": [[6.222, -6.144, 11.907], [1.873, -6.135, 11.959], [4.412, -3.748, 12.007], [4.416, -0.352, 12.008], [7.956, -4.281, 12.049], [7.952, -8.007, 12.05], [2.327, -2.047, 11.829], [6.298, -2.049, 11.734], [0.308, -2.048, 10.311], [2.11, -4.401, 10.258], [2.11, -7.882, 10.263], [4.482, -6.142, 10.17], [0.07, -0.031, 10.004], [0.069, -4.064, 10.002], [4.167, -8.205, 9.995], [4.167, -4.078, 9.994], [3.795, -2.048, 9.689], [6.218, -3.808, 9.693], [6.218, -0.287, 9.693], [8.028, -6.142, 9.746], [2.035, -6.141, 8.07], [6.082, -6.141, 8.014], [0.383, -3.769, 7.916], [0.383, -0.325, 7.916], [3.889, -4.418, 7.914], [3.889, -7.863, 7.914], [6.393, -2.047, 7.815], [2.253, -2.051, 7.576], [4.343, -2.051, 6.148], [6.255, -4.208, 6.286], [6.254, -8.082, 6.282], [0.217, -6.143, 6.198], [4.196, -8.124, 5.964], [0.126, -0.016, 5.985], [0.12, -4.082, 5.985], [4.192, -4.167, 5.963], [8.1, -2.052, 5.69], [2.16, -3.95, 5.731], [2.164, -0.163, 5.724], [4.224, -6.146, 5.5], [7.624, -6.149, 14.579], [4.845, -6.151, 14.555], [10.354, -6.15, 14.699], [7.689, -3.509, 14.087], [4.778, -3.509, 14.113], [10.33, -3.443, 14.522], [7.693, -8.786, 14.087], [4.782, -8.794, 14.114], [10.333, -8.857, 14.523], [8.931, -7.563, 16.44], [6.232, -7.603, 16.352], [3.545, -7.567, 16.439], [8.931, -4.736, 16.439], [6.231, -4.696, 16.352], [3.545, -4.732, 16.438], [8.883, -2.056, 16.326], [6.244, -2.056, 16.035], [3.586, -2.057, 16.337], [7.603, -6.15, 18.332], [4.868, -6.15, 18.332], [10.337, -6.15, 18.332], [7.603, -3.421, 18.332], [4.868, -3.421, 18.332], [10.337, -3.421, 18.332], [7.603, -8.879, 18.332], [4.868, -8.879, 18.332], [10.337, -8.879, 18.332], [8.97, -7.515, 20.278], [6.236, -7.515, 20.278], [3.501, -7.515, 20.278], [8.97, -4.785, 20.278], [6.236, -4.785, 20.278], [3.501, -4.785, 20.278], [8.97, -2.056, 20.278], [6.236, -2.056, 20.278], [3.501, -2.056, 20.278]]}, "run_times": ["search of a film's placings with PET-MAD (76 atoms): 79 s on 16 vCPUs (AMD EPYC).", "r²SCAN+rVV10 relaxation of a slab, 5 runs (36 to 76 atoms): 38 to 340 s each on 16 vCPUs (AMD EPYC, Intel Xeon).", "r²SCAN+rVV10 levels of a slab (76 atoms): 58 s on 16 vCPUs (AMD EPYC)."]}